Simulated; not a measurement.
{"formula": "Mn2V2O7", "space_group": "C2/m", "property": "barrier to an ion's migration", "of": {"ion": "O", "charge": -2, "mechanism": "interstitial", "path": "the easiest"}, "method": {"name": "a search for hops in the learned potential PET-OMat, which gave no path to be calculated in r²SCAN+U (U = 1.7 eV on Mn and 1 eV on V)", "program": "UPET 0.3.1 and ASE 3.30", "known_error": "For insulators' own interstitials we have compared only four barriers with measurements, and plain r²SCAN was 0.2 to 0.4 eV too low for F in three fluorites, and 0.06 for Ag in AgBr; none of those tests was on a magnet."}, "notes": ["Within one search, any second potential only recalculates the energies, with no atom moved, and its figures aren't given here.", "The remaining notes are on the crystal's structure and ground state.", "In our tests on oxides of divalent Mn or Ni, the gap in r²SCAN with a U was mostly too narrow, by up to 1.8 eV.", "r²SCAN+U can choose the wrong magnetic order, or give one to a crystal that really has none."], "structure": {"cell": {"a": 6.583, "b": 8.743, "c": 4.983, "beta": 102.82}, "sites": [["Mn", "4g", 0, 0.311, 0], ["V", "4i", 0.2394, 0, 0.4013], ["O", "2c", 0, 0, 0.5], ["O", "4i", 0.4134, 0, 0.7189], ["O", "8j", 0.2324, 0.1624, 0.21]], "relaxed_in": "r²SCAN+U (U = 1.7 eV on Mn and 1 eV on V)", "starting_structure": "a measured one from the Crystallography Open Database"}, "values": {"barrier_eV": null}, "ground_state": {"method": "r²SCAN+U", "program": "dft", "energy_above_hull_meV_per_atom": 0, "magnetic_order": "ferromagnetic"}, "notes_on_the_results": {"notes": ["No barrier is given, since in the learned potential PET-OMat the atoms round the interstitial rearrange too far for it to be followed from site to site. That rests on structures that the potential relaxed and DFT didn't.", "The remaining notes are on the crystal's structure and ground state.", "The gap depends on the magnetic order: on the k-points of the final runs in r²SCAN+U, an order with opposed spins at +0.5 meV per Mn has a gap about 0.3 eV wider than the given order's."]}, "run_times": {"this_property": ["The learned potential PET-OMat, relaxations and nudged elastic bands for an interstitial's hops, unfinished (56 atoms): 96 s on 16 vCPUs (Intel Xeon)."]}}